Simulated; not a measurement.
{"formula": "Mg2SbN3", "space_group": "Cmc2_1", "property": "Mössbauer parameters", "of": {"nucleus": "121Sb"}, "method": {"name": "r²SCAN", "program": "dft", "known_error": "In our tests its isomer shifts missed 16 measured ones by 0.5 mm/s on average, and its quadrupole couplings missed 83 measured ones of various elements, three of them Sb's, by 10% in the median."}, "notes": ["The parameters are for atoms at rest. The coupling is eQVzz, for a tabulated quadrupole moment Q of −543 mb (Stone, IAEA, INDC(NDS)-0833, 2021).", "The isomer shift is against InSb, from the density at the nucleus by a straight line that is fitted to measured shifts. In our tests that line put InSb itself at +0.47 mm/s, and not at zero. How well it ranks similar crystals hasn't been tested.", "Spin–orbit coupling is left out, which can move the gradients at and beside Sb. In our tests it moved some heavy elements' by next to nothing, and Bi's in Bi₂Se₃ by over half.", "The remaining notes are on the crystal's structure and ground state.", "The gap in r²SCAN is typically 20 to 30% too narrow, by our tests."], "structure": {"cell": {"a": 10.256, "b": 5.897, "c": 5.357}, "sites": [["Mg", "8b", 0.1703, 0.1622, 0], ["Sb", "4a", 0, 0.3245, 0.4942], ["N", "4a", 0, 0.347, 0.8752], ["N", "8b", 0.1605, 0.1745, 0.3894]], "relaxed_in": "r²SCAN", "starting_structure": "a calculated one from the Materials Project"}, "values": {"sites": {"Sb": {"isomer_shift_mm_per_s": 4.6, "quadrupole_coupling_mm_per_s": 7.04, "Vzz_1e21_V_per_m2": -16.1, "asymmetry": 0.75, "Vzz_axis": "along a"}}}, "ground_state": {"method": "r²SCAN", "program": "dft", "energy_above_hull_meV_per_atom": 0, "magnetic_order": "none"}, "notes_on_the_results": {"notes": ["By Löwdin's projections, Sb's valence shell holds 1.15 s and 2.21 p electrons, of which the p orbital along the axis of Vzz holds 0.75 electrons, and the two across it 0.73 each on average. These counts move charge from anions to cations, so they compare only between sites with like neighbours, and to about 0.03 electron. So small an imbalance says little about the gradient. In a few test crystals an s electron was worth about −19 mm/s of shift, and a p electron +1."]}, "run_times": {"this_property": ["r²SCAN single point with electric field gradients (12 atoms, 240 k-points): 12 s on 4 vCPUs (AMD EPYC).", "r²SCAN single point (12 atoms, 240 k-points): 13 s on 4 vCPUs (AMD EPYC).", "Together these used 1.7 vCPU-minutes."]}}